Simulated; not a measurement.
{"formula": "LuScS2Cl2", "space_group": "Pmm2", "property": "band gap", "method": {"name": "HSE06, without phonons or spin–orbit coupling, but for the values that name the coupling", "program": "dft", "known_error": "In our tests on 150 semiconductors to which it gave 1 to 4 eV, HSE06 missed the measured gap by 0.3 eV on average, and was up to about 1 eV too narrow in ionic ones."}, "notes": ["Coordinates of k are in the reciprocal axes of the conventional cell."], "structure": {"cell": {"a": 3.766, "b": 5.176, "c": 7.411}, "sites": [["Lu", "1a", 0, 0, 0], ["Sc", "1d", 0.5, 0.5, 0.29], ["S", "1b", 0, 0.5, 0.0497], ["S", "1c", 0.5, 0, 0.2542], ["Cl", "1b", 0, 0.5, 0.5149], ["Cl", "1c", 0.5, 0, 0.7615]], "relaxed_in": "r²SCAN+rVV10", "starting_structure": "a calculated one from the Open Quantum Materials Database"}, "values": {"band_gap_eV": 3.2, "gap_type": "indirect", "valence_top_at": "Γ", "conduction_bottom_at": "zone-boundary point k = (0.5, 0, 0)", "least_direct_gap_eV": 3.31, "least_direct_gap_at": "Γ", "band_gap_with_spin_orbit_eV": 3.18}, "ground_state": {"method": "r²SCAN+rVV10", "program": "dft", "energy_above_hull_meV_per_atom": 13, "band_gap_eV": 2.44, "magnetic_order": "none"}, "notes_on_the_results": {"notes": ["The gap with spin–orbit coupling is HSE06's, less the 0.02 eV that the coupling takes from the gap in r²SCAN on this structure."]}, "run_times": {"this_property": ["HSE06 single point with band energies (6 atoms, 90 k-points, bands at 7 k-points): 21 s on 16 vCPUs (Intel Xeon).", "r²SCAN single point, 2 runs (6 atoms): 7 s (72 k-points) and 17 s (280 k-points) on 4 vCPUs (Intel Xeon).", "r²SCAN single point with band energies, 3 runs (6 atoms, 72 k-points): from 11 s (bands at 7 k-points) to 13 s (bands at 28 k-points) on 4 vCPUs (Intel Xeon), summing to 36 s.", "r²SCAN+SOC single point with band energies (6 atoms, 72 k-points, with a search for the band edges over many further k-points): 51 s on 16 vCPUs (Intel Xeon).", "Together these used 23 vCPU-minutes.", "Of these, the runs added for a study of the band edges with spin–orbit coupling (methods run: r²SCAN, r²SCAN+SOC) used 18 vCPU-minutes.", "A calculation may also rest on runs that weren't added for it."]}}